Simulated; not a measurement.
{"formula": "Ca2ZnP2", "space_group": "Cmc2_1", "property": "Seebeck coefficient against doping and temperature", "of": {"carriers": "electrons"}, "method": {"name": "Boltzmann equation at a constant relaxation time, on r²SCAN's bands with spin–orbit coupling", "program": "The DFT code and BoltzTraP2 26.3.1", "known_error": "In our only tests with gaps over 1 eV in r²SCAN, on three oxides and TiCoSb, whose gaps reach 2.2 eV, it fell short of all 14 measured coefficients, typically by a third."}, "notes": ["Each mass is that of one parabolic band with as many electrons and the same conductivity or Seebeck coefficient.", "The values without an axis are for grains of all orientations side by side.", "While one sign of carrier conducts, the coefficient depends on how the relaxation time changes with energy, and not on its length. The second set of values has scattering in proportion to the density of states, which in doped crystals missed measurements by more, nearly always falling short, and sometimes had the wrong sign.", "Doping only moves the Fermi level in the static crystal's bands, which is crude at 10²¹ per cm³. Phonon drag and polarons are left out, and whether the crystal can be so doped or so heated isn't calculated.", "The remaining notes are on the crystal's structure and ground state.", "The gap in r²SCAN is typically 20 to 30% too narrow, by our tests."], "structure": {"cell": {"a": 4.064, "b": 15.467, "c": 6.993}, "sites": [["Ca", "4a", 0, 0.0326, 0], ["Ca", "4a", 0, 0.2041, 0.333], ["Zn", "4a", 0, 0.4054, 0.1513], ["P", "4a", 0, 0.1695, 0.7367], ["P", "4a", 0, 0.4379, 0.7944]], "relaxed_in": "r²SCAN", "starting_structure": "a calculated one, made by putting other elements into a structure from the Materials Project or the Crystallography Open Database and relaxing it with the learned potential PET-OMat"}, "values": {"net_doping_per_cm3": [1e+18, 1e+19, 1e+20, 1e+21], "seebeck_coefficient_microvolt_per_K": {"300 K": [-417, -225, -76, -43], "600 K": [-512, -317, -144, -71], "900 K": [-582, -386, -206, -96]}, "seebeck_coefficient_with_scattering_by_density_of_states_microvolt_per_K": {"300 K": [-370, -181, -44, -6], "600 K": [-455, -260, -85, 2], "900 K": [-506, -309, -124, -8]}, "seebeck_coefficient_by_axis_microvolt_per_K": {"a": {"300 K": [-417, -225, -76, -37], "600 K": [-512, -316, -143, -64], "900 K": [-579, -383, -202, -86]}, "b": {"300 K": [-415, -223, -73, -41], "600 K": [-507, -311, -137, -71], "900 K": [-574, -379, -199, -103]}, "c": {"300 K": [-418, -227, -77, -64], "600 K": [-518, -322, -154, -98], "900 K": [-602, -406, -231, -124]}}, "conductivity_over_relaxation_time_1e18_per_ohm_m_s": {"300 K": [0.074, 0.74, 6.8, 44], "600 K": [0.069, 0.69, 6.4, 43], "900 K": [0.062, 0.62, 5.8, 40]}, "conductivity_over_relaxation_time_by_axis_1e18_per_ohm_m_s": {"a": {"300 K": [0.17, 1.7, 16, 96], "600 K": [0.16, 1.6, 15, 92], "900 K": [0.14, 1.4, 13, 86]}, "b": {"300 K": [0.023, 0.23, 2.1, 11], "600 K": [0.021, 0.21, 1.9, 11], "900 K": [0.018, 0.18, 1.7, 11]}, "c": {"300 K": [0.03, 0.3, 2.8, 26], "600 K": [0.029, 0.29, 2.7, 25], "900 K": [0.027, 0.27, 2.6, 25]}}, "undoped_seebeck_coefficient_microvolt_per_K": {"600 K": -297, "900 K": -230}, "undoped_seebeck_coefficient_with_scattering_by_density_of_states_microvolt_per_K": {"600 K": -574, "900 K": -467}, "undoped_seebeck_coefficient_by_axis_microvolt_per_K": {"a": {"600 K": -456, "900 K": -371}, "b": {"600 K": 292, "900 K": 229}, "c": {"600 K": -171, "900 K": -89}}, "undoped_conductivity_over_relaxation_time_1e18_per_ohm_m_s": {"600 K": 1.5e-05, "900 K": 0.002}, "undoped_conductivity_over_relaxation_time_by_axis_1e18_per_ohm_m_s": {"a": {"600 K": 3.2e-05, "900 K": 0.0041}, "b": {"600 K": 7.2e-06, "900 K": 0.00094}, "c": {"600 K": 6.9e-06, "900 K": 0.00099}}, "undoped_carriers_of_each_sign_per_cm3": {"600 K": 140000000000000.0, "900 K": 2.1e+16}, "fermi_level_above_the_conduction_band_bottom_eV": {"300 K": [-0.06, 0.01, 0.13, 0.41], "600 K": [-0.18, -0.05, 0.11, 0.39], "900 K": [-0.32, -0.14, 0.06, 0.37]}, "conductivity_mass_in_electron_masses": {"300 K": [0.38, 0.38, 0.41, 0.63], "600 K": [0.41, 0.41, 0.44, 0.66], "900 K": [0.45, 0.46, 0.49, 0.7]}, "seebeck_mass_in_electron_masses": {"300 K": [0.55, 0.55, 0.57, 1.4], "600 K": [0.58, 0.58, 0.62, 1.2], "900 K": [0.66, 0.67, 0.73, 1.1]}, "highest_power_factor_over_relaxation_time_1e10_W_per_m_K2_s": {"300 K": 8.4, "600 K": 22, "900 K": 37}, "doping_at_that_power_factor_per_cm3": {"300 K": 9e+20, "600 K": 9e+20, "900 K": 8e+20}, "seebeck_coefficient_at_that_power_factor_microvolt_per_K": {"300 K": -46, "600 K": -76, "900 K": -105}, "with_a_coefficient_of_at_least_100_microvolt_per_K": {"highest_power_factor_over_relaxation_time_1e10_W_per_m_K2_s": {"300 K": 4.5, "600 K": 15}, "doping_at_that_power_factor_per_cm3": {"300 K": 3e+19, "600 K": 3e+20}, "seebeck_coefficient_at_that_power_factor_microvolt_per_K": {"300 K": -135, "600 K": -101}}, "gap_of_these_bands_eV": 1.3}, "ground_state": {"method": "r²SCAN", "program": "dft", "energy_above_hull_meV_per_atom": 0, "magnetic_order": "none"}, "notes_on_the_results": {"notes": ["The bands have a gap of 1.30 eV, against a gap of 1.30 eV without spin–orbit coupling.", "Within 0.3 eV of their bottom, the conduction bands have minima at the zone-boundary point k = (0, 1, 0) (one valley). Here k is in the reciprocal axes of the conventional cell. Valleys with a barrier of under 15 meV between them count as one. Where two bands cross, the interpolation can make the crossing look like a valley.", "The sums count the calculated bands' states within 1.2 eV of the band edges, with BoltzTraP2's limit on the Fermi function's argument (fd._FD_XMAX) set to 60. For the second set, our script finds the mean squared velocity at each energy in bins of 0.005 meV, on up to eight randomly shifted k-meshes.", "BoltzTraP2 interpolated the bands from 198 k-points that symmetry leaves distinct, and misses further points near the edges by about 1 meV. As a check, the sums were repeated with those further points in the interpolation, with other random shifts. That changes the given tables of Seebeck coefficients and conductivities by 1% or less, with a coefficient's size taken as at least 86 μV/K and at most 500.", "The undoped values hang on the gap, and the coefficient above all on the assumption that electrons and holes have the same relaxation time. At 600 and 900 K they hold only for a perfect crystal, since a real one's defects can outnumber so few carriers. At 300 K so few carriers cross the gap that they aren't given.", "The highest power factor is sought among the dopings of 10¹⁷ to 10²¹ per cm³ that give the coefficient the carriers' own sign, and leave the Fermi level within 0.5 eV of the gap. At 300 and 600 K its coefficient is under 100 μV/K in size, so the carriers' own conduction of heat would leave a poor thermoelectric."]}, "run_times": {"this_property": ["r²SCAN+SOC single point with band energies, 3 runs (10 atoms, 48 k-points): from 23 s (bands at 40 k-points) to 35 s (bands at 99 k-points) on 16 vCPUs (Intel Xeon), summing to 90 s.", "BoltzTraP2, band interpolation and Boltzmann transport, 2 runs (10 atoms, 18 bands): 10 s (198 irreducible k-points) and 10 s (226 irreducible k-points) on 4 vCPUs (AMD EPYC).", "BoltzTraP2, band interpolation and search for valleys (10 atoms, 18 bands, 198 irreducible k-points): 4 s on 4 vCPUs (AMD EPYC).", "Together these used 26 vCPU-minutes."]}}